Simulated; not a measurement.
{"formula": "GdAs", "space_group": "Fm-3m", "property": "relaxed structure and ground state", "method": {"name": "PBE", "program": "VASP 6.6.1", "in_general": "The crystal is relaxed with density functional theory in VASP, a plane-wave PAW code, using PBE, a GGA functional, with spin. DFT starts from a learned potential's guess (PET-MAD or PET-OMat) where that lies near the starting structure, and from the starting structure too where the guess goes far. A few collinear magnetic orders are tried wherever a moment survives, and the relaxation keeps the starting symmetry unless such an order lowers it. All this is at 0 K, for perfectly ordered crystals, without zero-point energy, spin–orbit coupling, a Hubbard U or long-range dispersion forces. VASP gives the energies, forces and stresses, and our own optimiser moves the atoms and the cell, with the stress corrected for the finite cutoff."}, "caution": "Some of these results are doubtful; see the notes after them.", "structure": {"cell": {"a": 5.899}, "sites": [["Gd", "4a", 0, 0, 0], ["As", "4b", 0.5, 0.5, 0.5]], "relaxed_in": "PBE", "starting_structure": "a measured one from the Crystallography Open Database", "before_relaxation": {"space_group": "Fm-3m", "cell": {"a": 5.854}, "sites": [["Gd", "4a", 0, 0, 0], ["As", "4b", 0.5, 0.5, 0.5]]}}, "values": {"volume_Å3_per_atom": 25.66, "density_g_per_cm3": 7.51, "formation_energy_eV_per_atom": -1.54, "band_gap_eV": 0.0, "magnetic_order": "ferromagnetic", "net_spin_moment_μB_per_formula_unit": 6.99, "largest_atomic_spin_moment_μB": 6.94}, "measured": ["Measured at an unlisted temperature: a = 5.854 Å (Wyckoff, Crystal Structures, volume 1, 1963; COD 9008637). The relaxed volume is 2.3% larger."], "notes_on_the_results": {"notes": ["Relaxed GdAs: space group Fm-3m, 2 atoms in the primitive cell, 25.66 Å³ per atom, 7.51 g/cm³", "Neighbours: Gd has 6 As at 2.95 Å [GdAs₆ octahedron]. As has 6 Gd at 2.95 Å.", "Formation energy: −1.540 eV per atom, from hcp Gd (space group P6_3/mmc, antiferromagnetic in PBE, unlike the real metal) and grey As (space group R-3m).", "Magnetism: undecided, since the lowest states are too close to rank with confidence. One has opposed spins and no net moment, and the results here are for another, which is ferromagnetic, with a net moment of 6.99 μB per formula unit (μ₀M = 1.588 T). The moments within atomic spheres, whose radii are about 0.4 of each atom's shortest bond and so grow with it, are Gd 6.94, As −0.06 μB.", "This is the lowest state found from four collinear starts. On the structure relaxed from parallel spins, rougher runs with fewer k-points give the states these energies in meV per Gd, by the share of Gd–Gd pairs that are opposed: half at 4.17 Å and all at 5.89 Å, −0.1; parallel, 0; 2/3 at 4.17 Å and none at 5.89 Å, +1.0; 2/3 at 4.17 Å and 1/3 at 5.89 Å, +2.2. With each relaxed and with the full k-points, the best other state lies 0.3 meV per Gd higher.", "Band gap (PBE): none, so it is a metal. Its electrons could fill whole bands, but these overlap the next by at least 1.16 eV. The density of states at the Fermi level, averaged over about 0.1 eV, is 0.08 per eV per atom. Its spin polarisation is 49%, in favour of the majority spin. It isn't a half-metal: the minority spin has a gap of 0.24 eV, but the Fermi level lies 0.10 eV above it."]}, "run_times": {"this_calculation": ["VASP, PBE single point, 6 runs (spin-polarised, light settings): from 12 s (2 atoms, 1,024 k-points) to 2.6 min (8 atoms, 256 k-points) on 16 vCPUs, summing to 4.9 min.", "The learned potential PET-OMat, finite-difference Hessian to precondition DFT's relaxation, 3 runs: from 7 s to 8 s (both of those: 2 atoms) on 4 vCPUs (AMD EPYC), summing to 22 s.", "VASP, PBE relaxation, 4 runs (spin-polarised, 2 steps): from 35 s (2 atoms, 13×13×13 k-mesh) to 4.9 min (4 atoms, 1,372 k-points) on 16 vCPUs (AMD EPYC), summing to 7.0 min.", "VASP, PBE single point with band energies (2 atoms, 14×14×14 k-mesh, bands at 133 k-points, spin-polarised): 59 s on 16 vCPUs (AMD EPYC).", "Together these used 3.5 vCPU-hours."]}}